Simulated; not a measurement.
{"formula": "PdSc6S4", "space_group": "Cmcm", "property": "band gap", "method": {"name": "HSE06, without phonons or spin–orbit coupling", "program": "dft", "known_error": "In our tests HSE06 closed several narrow gaps, of up to 0.3 eV, and an optical one of 0.75 eV. A zero can also be false where the real crystal has a lower symmetry."}, "notes": ["The calculation keeps the crystal's symmetry, so it could miss a gap that needs orbitals or charges to order, or atoms to pair."], "values": {"band_gap_eV": 0.0}, "structure": {"cell": {"a": 3.621, "b": 12.076, "c": 18.846}, "sites": [["Pd", "4c", 0, 0.166, 0.25], ["Sc", "4a", 0, 0, 0], ["Sc", "4c", 0, 0.8324, 0.25], ["Sc", "8f", 0, 0.2742, 0.0883], ["Sc", "8f", 0, 0.446, 0.665], ["S", "8f", 0, 0.0863, 0.6241], ["S", "8f", 0, 0.3598, 0.5396]], "relaxed_in": "r²SCAN", "starting_structure": "a guess, made by putting other elements into another crystal's structure, and relaxing or resizing it with learned potentials"}, "ground_state": {"method": "r²SCAN", "program": "dft", "energy_above_hull_meV_per_atom": 2, "band_gap_eV": 0.0, "magnetic_order": "none"}, "run_times": {"this_property": ["HSE06 single point with band energies (22 atoms, 54 k-points, bands at 11 k-points): 32 s on 32 vCPUs (AMD EPYC).", "HSE06 single point (22 atoms, 54 k-points): 25 s on 32 vCPUs (AMD EPYC).", "Together these used 30 vCPU-minutes."]}}